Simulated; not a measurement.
{"material": "amorphous As₄₀Se₆₀", "family": "selector and phase-change alloys", "design": {"base": "Se", "second": "As", "second_percent": 40, "third": null, "third_percent": 0, "fourth": null, "fourth_percent": 0}, "nominal_atomic_percent": {"As": 40.0, "Se": 60.0}, "method": "One cell of this glass, which learned potentials quenched from the melt and DFT then relaxed. One cell's values scatter about the glass's. The melts were cooled under a load, which was chosen to bring six trial glasses near their measured densities. So fast a quench leaves more disorder than a real glass has, and the composition may really crystallise or unmix. VASP then calculated the cells in r²SCAN+rVV10 at one k-point, without spin. A cell counts as relaxed if no force is over 0.15 eV/Å. A learned potential proposes how the ions follow a strain or a field, and directions in which it slides are pinned. That can leave one cell's modulus a fifth too high. The moduli are Voigt's averages, an upper bound. Neighbours are counted within 0.4 Å of the sum of their covalent radii but not across four-membered rings, and their means are over the atoms. The mean bond length averages each kind of bond's median. The formation energy is from the elements' crystals and molecules, whose runs had their own cutoff and k-meshes, with no correction. The electrons' responses are plain r²SCAN's. The spectrum is of independent electrons on a finer mesh, with the empty bands raised by HSE06's shift. Tauc's line is fitted where α is 100,000 to 400,000 per cm. The index is at 1550 nm, from that spectrum alone. The index leaves out the defects' absorption, below the Tauc gap or under 0.25 eV in r²SCAN. A nearly gapless cell's index can be a fifth from the others'.", "check_against_measurements": {"summary": "Against measurements on chalcogenide films and glasses, this method's mean error, and its root-mean-square error in a change, were: density 3% low and 4% (32 cases, and 1 with no value); Young's modulus 14% low and 20% (32 cases); index 7% high and 11% (18 cases); dielectric constant κ 4% high and 24% (8 cases, and 2 with no value); Tauc gap 22% low and 29% (27 cases). Over amorphous materials of all sorts, they were 1% high and 2% for 50 bond lengths, and 1% high and 13% for 53 coordination numbers. Between like materials the Tauc gap did no better than predicting no change. There were too few cases to judge dielectric constant κ. No formation energy or thermal conductivity was compared.", "properties": {"density": {"bar": "met", "least_change_taken_as_resolved": "10%"}, "Young's modulus": {"bar": "missed, with an error in a change of 20%, against a bar of 13% and 44% for predicting no change", "least_change_taken_as_resolved": "22%"}, "refractive index": {"bar": "missed, with an error in a change of 11%, against a bar of 3.5% and 22% for predicting no change", "least_change_taken_as_resolved": "13%"}, "mean bond length": {"bar": "missed, with an error in a change of 2.7% among films, against a bar of 2% and 22% for predicting no change", "least_change_taken_as_resolved": "4%"}, "mean coordination number": {"bar": "missed, with an error in a change of 13% (15% among films), against a bar of 10% and 69% for predicting no change", "least_change_taken_as_resolved": "17%"}}, "failed": {"Tauc gap, between like materials": "an error in a change of 29%, against a bar of 9% and 24% for predicting no change"}}, "atoms_in_the_cell": {"As": 40, "Se": 60}, "density_g_per_cm3": 4.312, "youngs_modulus_gpa": 13.617, "mean_coordination": 2.4, "mean_bond_length_angstrom": 2.429, "formation_energy_ev_per_atom": -0.04, "static_dielectric_constant": 9.965, "refractive_index": 2.779, "tauc_gap_ev": 1.643, "bulk_modulus_gpa": 12.281, "shear_modulus_gpa": 5.177, "electronic_dielectric_constant": 7.384, "hse06_gap_between_levels_at_gamma_ev": 1.973, "failures": [], "structure_from_the_learned_potential": {"cubic_cell_side_angstrom": 14.379, "positions_angstrom": {"As": [[9.853, 1.405, 11.289], [5.509, 12.124, 0.85], [14.363, 14.248, 2.68], [8.995, 14.318, 8.111], [13.426, 6.396, 13.191], [12.348, 1.401, 8.822], [10.65, 7.921, 1.074], [8.569, 5.0, 1.082], [5.376, 4.666, 2.786], [5.762, 8.59, 1.367], [6.972, 3.002, 8.141], [0.045, 9.354, 5.607], [5.59, 8.559, 11.128], [9.643, 1.784, 0.634], [1.628, 7.014, 11.059], [4.786, 5.359, 11.117], [1.722, 12.652, 8.72], [13.286, 5.172, 5.001], [4.663, 11.967, 7.029], [11.032, 5.774, 4.158], [14.017, 9.864, 10.903], [2.923, 7.607, 6.936], [9.079, 10.852, 10.163], [7.827, 4.577, 5.152], [2.029, 4.578, 0.236], [5.326, 1.154, 0.287], [13.558, 13.217, 11.121], [3.637, 13.917, 13.736], [11.226, 11.357, 12.78], [13.115, 2.816, 5.758], [10.696, 7.79, 9.256], [9.069, 11.116, 6.673], [2.985, 10.175, 2.589], [1.869, 2.169, 0.894], [7.039, 12.044, 4.304], [11.228, 10.017, 3.945], [13.733, 11.297, 1.047], [5.74, 11.629, 11.809], [14.278, 4.006, 3.073], [10.174, 4.528, 9.359]], "Se": [[9.841, 3.663, 4.194], [1.1, 6.362, 7.875], [2.534, 11.607, 5.723], [6.388, 2.924, 4.16], [13.703, 6.302, 10.784], [1.632, 5.517, 2.416], [3.89, 13.677, 8.475], [6.831, 14.045, 1.452], [12.152, 2.265, 11.06], [6.266, 4.449, 0.546], [10.919, 9.616, 6.312], [2.468, 1.553, 13.03], [9.564, 3.712, 13.605], [8.452, 8.711, 9.217], [0.874, 0.132, 9.941], [3.76, 9.569, 0.354], [11.933, 2.217, 1.284], [11.608, 5.794, 1.798], [0.055, 13.499, 0.369], [13.531, 3.35, 8.082], [11.3, 11.452, 0.813], [4.951, 7.044, 9.377], [10.403, 6.23, 11.087], [2.454, 4.766, 11.126], [1.764, 7.925, 4.823], [3.889, 10.306, 10.958], [7.23, 9.988, 5.589], [13.075, 8.418, 3.8], [6.911, 11.814, 9.686], [13.962, 8.181, 7.727], [4.085, 12.301, 2.789], [1.043, 13.25, 6.471], [8.672, 7.103, 14.308], [6.003, 13.575, 5.889], [12.067, 9.187, 12.158], [4.977, 13.904, 11.757], [10.263, 6.15, 7.53], [10.263, 13.725, 10.104], [12.068, 0.583, 2.981], [7.815, 4.45, 9.863], [7.076, 0.864, 9.233], [4.67, 3.276, 8.913], [9.366, 12.634, 4.798], [9.822, 0.109, 13.285], [13.04, 11.542, 9.435], [4.662, 8.681, 3.532], [7.083, 6.29, 3.568], [0.966, 2.649, 4.796], [3.366, 3.74, 6.98], [3.918, 1.854, 2.144], [4.217, 5.713, 6.067], [0.594, 11.611, 12.286], [13.918, 11.965, 3.386], [7.218, 10.534, 1.365], [8.91, 10.686, 12.596], [10.24, 1.935, 7.559], [4.713, 7.132, 12.836], [14.213, 4.158, 13.749], [1.098, 7.615, 13.404], [9.464, 8.626, 3.055]]}}, "structure_relaxed_by_dft": {"cubic_cell_side_angstrom": 14.388, "positions_angstrom": {"As": [[9.824, 1.347, 11.601], [5.443, 12.023, 0.717], [0.034, 14.074, 2.832], [8.92, 14.267, 8.258], [13.39, 6.356, 13.139], [12.197, 1.453, 8.791], [10.652, 7.951, 1.053], [8.811, 4.92, 1.104], [5.529, 4.509, 2.518], [5.71, 8.516, 1.474], [7.001, 2.975, 8.128], [14.323, 9.417, 5.791], [5.598, 8.366, 11.312], [10.018, 1.712, 0.782], [1.65, 6.889, 11.032], [4.787, 5.099, 11.295], [1.647, 12.86, 8.588], [13.362, 5.301, 5.042], [4.549, 12.256, 6.81], [11.088, 5.95, 4.249], [14.005, 9.816, 10.913], [2.928, 7.685, 7.067], [8.99, 10.881, 10.208], [7.766, 4.75, 5.135], [2.063, 4.644, 0.236], [5.236, 1.009, 0.002], [13.509, 13.203, 11.116], [3.415, 13.802, 13.764], [11.172, 11.302, 12.781], [13.107, 2.917, 5.687], [10.604, 7.867, 9.126], [9.062, 11.2, 6.726], [2.987, 10.189, 2.649], [1.929, 2.23, 0.961], [7.085, 12.117, 4.223], [11.204, 10.106, 3.946], [13.803, 11.305, 0.96], [5.573, 11.6, 11.75], [0.026, 4.197, 3.088], [10.22, 4.55, 9.11]], "Se": [[9.881, 3.837, 4.368], [1.091, 6.316, 7.843], [2.349, 11.969, 5.597], [6.414, 2.978, 4.185], [13.73, 6.181, 10.73], [1.82, 5.646, 2.441], [3.818, 13.93, 8.315], [6.864, 13.947, 1.063], [11.842, 2.564, 10.921], [6.669, 4.007, 0.435], [10.888, 9.685, 6.317], [2.324, 1.491, 13.085], [10.078, 3.645, 13.762], [8.358, 8.762, 9.249], [0.797, 0.199, 10.009], [3.716, 9.458, 0.435], [12.133, 2.207, 1.852], [11.7, 5.897, 1.901], [14.338, 13.598, 0.461], [13.425, 3.398, 8.031], [11.341, 11.351, 0.812], [5.072, 6.777, 9.575], [10.502, 6.185, 10.891], [2.412, 4.623, 11.175], [1.799, 8.19, 4.967], [3.88, 10.056, 10.965], [7.194, 10.111, 5.611], [13.087, 8.49, 3.888], [6.849, 11.884, 9.691], [13.92, 8.087, 7.829], [4.093, 12.336, 2.722], [0.917, 13.628, 6.41], [8.773, 6.988, 14.251], [6.017, 13.766, 5.702], [11.999, 9.122, 12.095], [4.358, 13.665, 11.537], [10.075, 6.314, 7.379], [10.233, 13.757, 10.243], [12.137, 0.339, 3.288], [7.931, 4.344, 9.865], [6.955, 0.844, 9.256], [4.688, 3.369, 8.853], [9.391, 12.686, 4.828], [10.726, 0.138, 13.463], [13.071, 11.529, 9.418], [4.706, 8.797, 3.675], [7.155, 6.248, 3.306], [0.98, 2.699, 4.779], [3.431, 3.881, 6.903], [4.081, 1.792, 2.019], [4.228, 5.879, 6.009], [0.478, 11.582, 12.349], [13.992, 11.752, 3.359], [7.179, 10.458, 1.301], [8.843, 10.688, 12.654], [10.128, 1.85, 7.473], [4.727, 6.886, 12.989], [14.189, 4.186, 13.945], [1.064, 7.562, 13.345], [9.463, 8.668, 3.039]]}}, "run_times": ["melt and quench on a learned NEP in LAMMPS, and an anneal on PET-MAD-S 1.6, 6 runs (100 atoms): 1,158 to 1,281 s each on 4 vCPUs (AMD EPYC).", "r²SCAN+rVV10 relaxation in VASP, 6 runs (100 atoms): 591 to 2,623 s each on 16 vCPUs (AMD EPYC, Intel Xeon).", "r²SCAN response to a field in VASP, 3 runs (100 atoms): 1,380 to 2,401 s each on 16 vCPUs (AMD EPYC, Intel Xeon).", "r²SCAN+rVV10 force constants in VASP, 3 runs (100 atoms): 415 to 450 s each on 16 vCPUs (AMD EPYC, Intel Xeon).", "r²SCAN+rVV10 elastic constants in VASP, 6 runs (100 atoms): 533 to 1,051 s each on 16 vCPUs (AMD EPYC, Intel Xeon).", "HSE06 levels in VASP, 4 runs (100 atoms): 165 to 238 s each on 16 vCPUs (AMD EPYC, Intel Xeon).", "r²SCAN optical spectrum in VASP, 4 runs (100 atoms): 398 to 748 s each on 16 vCPUs (AMD EPYC, Intel Xeon).", "r²SCAN response to a field in VASP, with no result: 75 s on 16 vCPUs (AMD EPYC)."]}